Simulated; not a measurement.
{"formula": "Ag2PdF8", "space_group": "C2/m", "property": "magnetic ordering temperature, exchange couplings and magnons", "method": {"name": "r²SCAN fit to collinear orders' energies, with a classical Monte Carlo", "program": "The DFT code and UppASD 6.0.2", "known_error": "Our tests had too few crystals with such spins to give its error."}, "notes": ["The couplings are from the energies of collinear orders, with the relaxed crystal held. 19 runs were made, in cells of up to 22 atoms. The k-meshes have 64 to 128 points.", "The magnons are from linear spin-wave theory without anisotropy.", "The Curie–Weiss temperature is much rougher than an ordering temperature, and can have the wrong sign where couplings compete.", "A coupling's neighbours are the number of such pairs that an atom of its first site has, on average.", "With the same couplings, quantum spins S would have mean-field and Curie–Weiss temperatures (S + 1)/S times as large as these classical ones.", "The remaining notes are on the crystal's structure and ground state.", "r²SCAN can choose the wrong magnetic order, or give one to a crystal that really has none."], "caution": "The crystal's structure or ground state is in some doubt; see the notes after the results.", "structure": {"cell": {"a": 9.01, "b": 7.105, "c": 4.659, "beta": 96.83}, "sites": [["Ag", "4i", 0.3582, 0, 0.7309], ["Pd", "2a", 0, 0, 0], ["F", "4i", 0.1259, 0, 0.6941], ["F", "4i", 0.4159, 0, 0.2476], ["F", "8j", 0.1302, 0.1877, 0.1932]], "relaxed_in": "r²SCAN", "starting_structure": "a calculated one from the Alexandria database"}, "values": {"neel_temperature_K": 21, "mean_field_temperature_K": 90, "curie_weiss_temperature_K": -94, "model_keeps_the_order": true, "magnon_bandwidth_meV": 50, "fastest_magnon_speed_km_per_s": 19, "slowest_magnon_speed_km_per_s": 3.1, "mean_spins_with_what_they_induce_μB": {"Ag": 1.0}, "chief_couplings": [{"pair": "Ag–Ag", "distance_Å": 3.36, "neighbours": 1, "spins": "opposed", "J_meV": -10.4}, {"pair": "Ag–Ag", "distance_Å": 3.53, "neighbours": 1, "spins": "opposed", "J_meV": -12.8}, {"pair": "Ag–Ag", "distance_Å": 4.66, "neighbours": 2, "spins": "parallel", "J_meV": -0.6}, {"pair": "Ag–Ag", "distance_Å": 4.89, "neighbours": 2, "spins": "half opposed", "J_meV": -0.6}, {"pair": "Ag–Ag", "distance_Å": 5.74, "neighbours": 4, "spins": "half opposed", "J_meV": 0.13}, {"pair": "Ag–Ag", "distance_Å": 6.56, "neighbours": 1, "spins": "parallel", "J_meV": -0.8}, {"pair": "Ag–Ag", "distance_Å": 7.11, "neighbours": 2, "spins": "opposed", "J_meV": -0.15}, {"pair": "Ag–Ag", "distance_Å": 7.2, "neighbours": 1, "spins": "parallel", "J_meV": 1.7}]}, "ground_state": {"method": "r²SCAN", "program": "dft", "energy_above_hull_meV_per_atom": 37, "magnetic_order": "antiferromagnetic"}, "notes_on_the_results": {"notes": ["They are fitted to E = −Σ J e·e over pairs of unit vectors, so a positive J favours parallel spins. There are 10 couplings, out to 7.2 Å, which take in those of longer bonds. Of the couplings, 2 are too small to tell from none, and taken as none. The fit misses the energies by 0.09 meV per spin, where those energies span 24 meV per spin. Divalent silver is like divalent copper, for which KCuF₃ came out over four times too warm, and it has hardly been tested here.", "All of one atom's couplings add up to: Ag +23.3 meV. In such a sum each counts as positive where it favours this order. In the model, parallel spins lie 24 meV per spin above this order, with the structure held.", "In the model this order is stable against every small turn, so no spiral, canting or other order lies lower.", "The remaining notes are on the crystal's structure and ground state.", "Without a U, the gap in r²SCAN of a compound with moments on an open d shell can be several times too narrow."]}, "run_times": {"this_property": ["r²SCAN single point, 17 runs (22 atoms, spin-polarised): from 8 s to 20 s (both of those: 75 k-points) on 16 vCPUs (AMD EPYC), summing to 4.0 min.", "r²SCAN single point, 2 runs (11 atoms, 128 k-points, spin-polarised): 18 to 28 s each on 4 vCPUs (AMD EPYC).", "UppASD, classical Heisenberg Monte Carlo temperature scan with the model's ground state and spin waves (4 spins and 28 couplings per cell, supercells of some thousands of spins): 44 s on 16 vCPUs (AMD EPYC).", "Together these used 79 vCPU-minutes."]}}